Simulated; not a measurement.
{"formula": "ZnSnO3", "space_group": "R-3", "property": "dielectric response", "method": {"name": "r²SCAN perturbation theory, at 0 K", "program": "dft", "known_error": "In our tests against measurements, in r²SCAN, electronic permittivities of main-group and closed-shell compounds were typically 4% too high (65 crystals), and static ones under 20 were 4% off (85, mostly measured at room temperature)."}, "notes": ["The indices and the reflectance, at normal incidence, hold well below the gap and above the vibrations, and the polarisability is by Clausius and Mossotti's relation. A single permittivity is a mean over directions, and the single index and the reflectance follow from the mean electronic permittivity. The principal indices are listed lowest first, and the birefringence is their spread.", "Tensors have x along a and y in the plane of a and b, and a Born tensor is that of the atom at its site's listed position, with a row for each direction of the field.", "The listed frequencies are harmonic, at Γ and transverse, with each degenerate set given once. Stability away from Γ wasn't calculated.", "The values leave out spin–orbit coupling.", "The remaining notes are on the crystal's structure and ground state.", "A real form can lie above another if it is made at high pressure or temperature. DFT can also misrank two forms, as r²SCAN puts rutile above anatase, and hcp Co above bcc.", "The gap of an oxide of Zn, Cd, In or tetravalent Sn in r²SCAN is often half the real one."], "caution": "The crystal's structure or ground state is in some doubt; see the notes after the results.", "structure": {"cell": {"a": 5.299, "c": 14.06}, "sites": [["Zn", "6c", 0, 0, 0.1352], ["Sn", "6c", 0, 0, 0.3503], ["O", "18f", 0.0074, 0.3061, 0.2519]], "relaxed_in": "r²SCAN", "starting_structure": "a calculated one from the Materials Project"}, "values": {"static_permittivity": 13.8, "electronic_permittivity": 4.26, "ionic_permittivity": 9.52, "refractive_index": 2.06, "principal_refractive_indices": [2.016, 2.086, 2.086], "birefringence": 0.071, "reflectance_below_the_gap": 0.12, "electronic_polarisability_Å3_per_formula_unit": 7.08, "static_permittivity_tensor": [[11.8, 0, 0], [0, 11.8, 0], [0, 0, 17.7]], "electronic_permittivity_tensor": [[4.35, 0, 0], [0, 4.35, 0], [0, 0, 4.06]], "born_charges_e": [{"site": "Zn", "mean": 2.48, "tensor": [[2.43, 0.03, 0], [-0.03, 2.43, 0], [0, 0, 2.57]]}, {"site": "Sn", "mean": 3.94, "tensor": [[4.18, -0.01, 0], [0.01, 4.18, 0], [0, 0, 3.48]]}, {"site": "O", "mean": -2.14, "tensor": [[-2.01, 0.03, -0.33], [0.04, -2.4, -0.09], [-0.44, -0.2, -2.02]]}], "infrared_active_frequencies_cm-1": [168, 174, 306, 331, 457, 499, 519, 595], "permittivity_that_each_adds": [3.44, 0.58, 2.48, 0.6, 1.59, 0.5, 0.32, 0.01], "other_optical_frequencies_cm-1": [118, 168, 171, 237, 292, 389, 426, 542, 620, 633], "highest_polar_longitudinal_frequency_cm-1": 649}, "ground_state": {"method": "r²SCAN", "program": "dft", "energy_above_hull_meV_per_atom": 55, "magnetic_order": "none"}, "notes_on_the_results": {"notes": ["Of the 9.52 that the ions add to the mean permittivity, 3.44 comes from the vibration at 168 cm⁻¹ (kinetic energy 63% Zn and 30% O), 2.48 from that at 306 cm⁻¹ (89% O) and 1.59 from that at 457 cm⁻¹ (91% O). The polar vibrations' mean frequency, weighted by what each adds and taken over inverse squares, is 228 cm⁻¹.", "The lowest optical vibration's kinetic energy is 68% Zn and 30% Sn, and the highest one's 100% O.", "The structure's symmetry forbids piezoelectricity.", "The remaining notes are on the crystal's structure and ground state.", "Another structure of this formula, one from the Materials Project in space group R3c, lies 23 meV per atom below the crystal."]}, "run_times": {"this_property": ["r²SCAN DFPT Γ-point phonons, permittivity and Born charges with their ground state (10 atoms, 5×5×5 k-mesh, 6×6×6 k-mesh for the field's response in a reduced basis): 4.9 min on 16 vCPUs (Intel Xeon)."]}}